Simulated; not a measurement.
{"material": "amorphous Fe₇₆Si₁₃B₉Nb₂", "nominal_atomic_percent": {"B": 9.0, "Fe": 76.0, "Nb": 2.0, "Si": 13.0}, "how_its_cells_were_made": "The learned potential PET-OMat-S 1.0 cooled 4 melts of about 100 atoms (starting temperature 2500 to 2700 K) at 69 to 230 K/ps, with its pressure corrected to DFT's, to 45% of their starting temperature, and then to 300 K in a few ps. VASP, in r²SCAN at one k-point, with collinear spin from a ferromagnetic start, then relaxed each glass's atoms and volume at 0 K. So fast a quench leaves more disorder than a real glass has, and the composition may really crystallise or unmix.", "cell": "Number 2 of 4. One cell's values scatter about the glass's.", "atoms_in_the_cell": {"B": 10, "Fe": 77, "Nb": 2, "Si": 13}, "structure": {"method": "A learned potential's quench, relaxed in r²SCAN by VASP.", "cubic_cell_side_angstrom": 10.495, "positions_angstrom": {"B": [[1.01, 3.09, 10.3], [5.77, 7.1, 8.23], [10.13, 5.24, 1.53], [3.54, 3.79, 7.3], [7.54, 6.97, 8.21], [2.28, 6.21, 8.62], [7.04, 1.42, 4.41], [5.98, 3.72, 2.86], [6.32, 10.3, 6.97], [4.76, 7.24, 6.81]], "Fe": [[0.78, 5.43, 10.14], [7.95, 3.18, 6.92], [0.42, 8.32, 6.43], [2.39, 4.04, 8.99], [6.45, 5.16, 8.92], [8.12, 8.76, 1.45], [4.91, 3.39, 9.56], [1.21, 3.67, 1.79], [4.04, 4.4, 3.2], [7.54, 2.37, 2.6], [3.67, 3.01, 5.35], [6.52, 1.5, 8.35], [2.12, 5.06, 6.52], [5.08, 1.8, 3.68], [0.42, 6.32, 4.98], [8.41, 10.48, 3.56], [8.02, 9.49, 8.08], [0.43, 8.28, 3.61], [10.17, 1.76, 2.81], [1.45, 6.14, 2.32], [1.11, 1.43, 8.88], [4.37, 9.54, 6.44], [10.33, 3.56, 8.62], [8.76, 5.26, 7.9], [9.26, 6.7, 2.85], [6.55, 5.84, 6.48], [7.51, 7.61, 4.27], [0.93, 2.36, 4.72], [8.07, 0.74, 6.25], [10.23, 10.18, 7.63], [4.85, 2.57, 1.49], [8.87, 2.53, 4.7], [3.64, 0.25, 1.67], [10.26, 4.22, 6.11], [6.61, 8.29, 6.63], [8.0, 4.62, 2.4], [5.92, 4.71, 1.07], [2.62, 7.0, 0.28], [8.94, 1.33, 9.02], [2.29, 8.97, 5.01], [1.28, 8.08, 8.95], [10.11, 9.77, 10.07], [6.32, 0.34, 2.12], [6.01, 5.79, 3.73], [8.78, 0.83, 1.08], [3.28, 4.54, 0.78], [6.41, 9.92, 4.79], [1.67, 9.08, 1.01], [6.97, 2.19, 0.27], [10.09, 4.37, 3.46], [6.42, 3.55, 4.83], [6.76, 7.95, 9.89], [4.36, 5.29, 5.64], [5.71, 8.59, 2.71], [5.59, 1.44, 5.98], [4.61, 8.8, 0.54], [3.1, 8.41, 2.71], [4.86, 7.73, 4.81], [1.71, 2.79, 6.94], [2.93, 2.16, 0.06], [2.79, 10.22, 9.75], [8.33, 5.17, 4.95], [9.53, 3.26, 0.74], [10.39, 7.5, 0.77], [9.48, 7.63, 8.88], [3.74, 7.98, 8.74], [0.01, 0.21, 4.97], [2.77, 2.29, 2.94], [5.44, 9.67, 8.7], [2.83, 6.59, 4.24], [2.77, 0.86, 5.45], [4.36, 6.54, 2.02], [4.19, 5.61, 8.08], [1.74, 0.1, 3.23], [2.69, 7.32, 6.68], [8.85, 7.05, 6.44], [0.95, 1.1, 0.83]], "Nb": [[8.46, 5.86, 0.01], [3.76, 1.51, 7.94]], "Si": [[6.9, 6.81, 1.8], [5.56, 3.6, 7.13], [8.05, 3.51, 9.3], [4.18, 10.08, 3.98], [1.87, 4.42, 4.2], [4.97, 0.88, 10.28], [8.83, 9.14, 5.56], [0.4, 6.15, 7.61], [2.16, 9.79, 7.41], [10.03, 1.92, 6.81], [4.92, 6.39, 10.23], [10.23, 9.85, 2.05], [7.27, 10.28, 10.2]]}}, "density": {"method": "The volume that VASP's r²SCAN gave after the learned potential's quench.", "known_error": "Against 31 measured amorphous metals it was 3% high on average, and its root-mean-square error in a change was 9%.", "g_per_cm3": 7.12}}